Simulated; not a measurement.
{"material": "amorphous Si₉₄B₆ oxide", "family": "silicate glasses and oxynitrides", "design": {"base": "Si", "second": "B", "second_percent": 6, "third": null, "third_percent": 0, "fourth": null, "fourth_percent": 0, "nitrogen": 0}, "nominal_atomic_percent": {"B": 2.02, "O": 66.33, "Si": 31.65}, "method": "One cell of this glass, which learned potentials quenched from the melt and DFT then relaxed. One cell's values scatter about the glass's. Springs kept the hot anions from pairing. So fast a quench leaves more disorder than a real glass has, and the composition may really crystallise or unmix. VASP then calculated the cells in r²SCAN+rVV10 at one k-point, without spin. A learned potential proposes how the ions follow a strain or a field, and directions in which it slides are pinned. That can leave one cell's modulus a fifth too high. The moduli are Voigt's averages, an upper bound. Neighbours are counted within 1.32 times the cation's usual distance to its three nearest anions, and their means are over the cations. The mean bond length averages each kind of bond's median. The formation energy is from the elements' crystals and molecules, with no correction. The electrons' responses are plain r²SCAN's. The spectrum is of independent electrons on a finer mesh, with the empty bands raised by HSE06's shift. Tauc's line is fitted where α is 30,000 to 200,000 per cm, and no gap is given where it ends well below the cells' lowest transitions. The index is at 633 nm, from ε∞ in a finite field, with that spectrum's dispersion.", "check_against_measurements": {"summary": "Against measurements on dense films and bulk glasses of oxides and oxynitrides, this method's mean error, and its root-mean-square error in a change, were: density 1% low and 5% (45 cases); Young's modulus 18% low and 21% (29 cases); index 1% high and 3% (34 cases); dielectric constant κ 3% low and 37% (76 cases); Tauc gap 13% low and 23% (31 cases, and 1 with no value). Over amorphous materials of all sorts, they were 1% high and 2% for 50 bond lengths, and 1% high and 13% for 53 coordination numbers. No formation energy or thermal conductivity was compared.", "properties": {"density": {"bar": "met", "least_change_taken_as_resolved": "12%"}, "Young's modulus": {"bar": "missed, with an error in a change of 21% (23% among films), against a bar of 11% and 64% for predicting no change", "least_change_taken_as_resolved": "26%"}, "refractive index": {"bar": "missed, with an error in a change of 4.1% among films, against a bar of 3.5% and 19% for predicting no change", "least_change_taken_as_resolved": "7%"}, "dielectric constant κ": {"bar": "missed, with an error in a change of 37% (45% among films), against a bar of 15% and 90% for predicting no change", "least_change_taken_as_resolved": "57%"}, "Tauc gap": {"bar": "missed, with an error in a change of 23%, against a bar of 9% and 39% for predicting no change", "least_change_taken_as_resolved": "26%"}, "mean bond length": {"bar": "missed, with an error in a change of 2.7% among films, against a bar of 2% and 22% for predicting no change", "least_change_taken_as_resolved": "4%"}, "mean coordination number": {"bar": "missed, with an error in a change of 13% (15% among films), against a bar of 10% and 69% for predicting no change", "least_change_taken_as_resolved": "17%"}}}, "atoms_in_the_cell": {"B": 2, "O": 67, "Si": 32}, "density_g_per_cm3": 2.296, "youngs_modulus_gpa": 72.169, "mean_coordination": 3.941, "mean_bond_length_angstrom": 1.61, "formation_energy_ev_per_atom": -2.947, "static_dielectric_constant": 3.848, "refractive_index": 1.477, "tauc_gap_ev": 8.157, "bulk_modulus_gpa": 48.706, "shear_modulus_gpa": 28.798, "electronic_dielectric_constant": 2.161, "hse06_gap_between_levels_at_gamma_ev": 7.31, "failures": [], "structure_from_the_learned_potential": {"cubic_cell_side_angstrom": 11.317, "positions_angstrom": {"B": [[11.021, 10.599, 1.869], [3.146, 1.97, 4.713]], "O": [[10.817, 8.279, 7.521], [0.879, 0.61, 9.703], [10.441, 1.754, 8.12], [4.04, 8.07, 11.281], [8.764, 7.629, 5.951], [10.193, 9.581, 1.497], [7.348, 10.333, 9.759], [11.152, 6.936, 5.19], [3.142, 2.919, 1.687], [3.519, 5.466, 1.739], [3.641, 0.782, 5.114], [0.573, 2.983, 1.815], [6.426, 3.45, 5.438], [1.331, 3.017, 8.662], [10.178, 5.081, 3.441], [6.099, 3.408, 9.468], [8.328, 3.229, 3.652], [4.962, 5.745, 10.177], [8.928, 7.338, 0.734], [1.356, 10.777, 5.418], [7.334, 1.099, 4.861], [10.542, 0.846, 5.523], [2.032, 1.982, 3.896], [3.595, 3.057, 9.962], [5.421, 3.917, 0.572], [5.839, 10.034, 0.513], [3.09, 4.852, 7.962], [5.428, 5.964, 7.29], [6.252, 7.958, 9.797], [6.359, 7.305, 1.068], [7.726, 9.154, 2.207], [8.879, 8.193, 9.306], [9.797, 7.645, 3.155], [4.535, 1.446, 8.217], [5.148, 8.89, 2.748], [8.886, 2.739, 6.212], [3.706, 7.403, 8.834], [7.437, 5.342, 10.918], [1.537, 7.334, 0.257], [10.446, 9.516, 5.229], [7.548, 9.874, 5.234], [11.224, 5.172, 0.407], [3.27, 7.156, 3.598], [9.437, 3.559, 1.341], [11.015, 9.57, 9.891], [5.245, 3.621, 3.013], [6.145, 7.685, 5.336], [0.936, 6.614, 2.771], [7.842, 5.43, 2.215], [5.919, 11.174, 6.805], [2.647, 9.074, 1.938], [10.915, 2.741, 10.615], [0.34, 11.184, 0.807], [5.002, 5.456, 4.671], [3.434, 9.558, 4.51], [11.195, 11.018, 3.165], [1.899, 5.129, 10.183], [3.799, 3.098, 5.116], [3.408, 10.499, 7.057], [4.855, 10.367, 9.216], [3.543, 6.969, 6.259], [5.599, 1.086, 10.581], [2.114, 9.821, 10.792], [2.039, 4.513, 3.532], [8.506, 0.28, 7.063], [11.169, 6.883, 9.681], [7.059, 8.812, 7.537]], "Si": [[4.333, 4.023, 1.733], [0.789, 6.143, 10.774], [4.784, 7.345, 10.051], [4.665, 11.186, 7.81], [7.767, 2.656, 5.036], [2.941, 10.698, 5.514], [5.91, 10.804, 10.404], [5.083, 6.578, 5.79], [2.498, 3.995, 9.203], [1.893, 3.093, 2.721], [10.486, 8.243, 9.113], [10.904, 3.594, 0.675], [2.438, 5.961, 2.9], [10.325, 8.092, 5.987], [9.158, 8.444, 1.922], [7.653, 6.329, 0.877], [10.876, 6.532, 3.631], [7.389, 8.466, 5.999], [6.03, 4.605, 10.566], [8.948, 4.334, 2.68], [0.213, 2.027, 9.284], [3.843, 6.253, 7.707], [3.619, 8.679, 3.191], [7.42, 8.834, 9.097], [6.247, 8.862, 1.588], [4.957, 2.229, 9.573], [11.198, 10.873, 4.794], [9.649, 1.406, 6.763], [7.302, 11.27, 6.002], [0.708, 10.614, 10.625], [5.119, 3.865, 4.596], [2.568, 8.575, 0.391]]}}, "structure_relaxed_by_dft": {"cubic_cell_side_angstrom": 11.294, "positions_angstrom": {"B": [[11.011, 10.589, 1.864], [3.127, 1.958, 4.707]], "O": [[10.811, 8.269, 7.505], [0.898, 0.618, 9.672], [10.417, 1.738, 8.106], [4.042, 8.055, 11.28], [8.756, 7.603, 5.935], [10.209, 9.547, 1.498], [7.339, 10.321, 9.733], [11.151, 6.913, 5.184], [3.135, 2.901, 1.655], [3.529, 5.447, 1.723], [3.629, 0.774, 5.118], [0.561, 2.968, 1.802], [6.39, 3.45, 5.451], [1.323, 3.025, 8.639], [10.164, 5.055, 3.439], [6.093, 3.41, 9.424], [8.291, 3.235, 3.662], [4.955, 5.732, 10.162], [8.925, 7.323, 0.728], [1.346, 10.757, 5.403], [7.298, 1.101, 4.854], [10.501, 0.85, 5.505], [2.025, 1.962, 3.871], [3.591, 3.062, 9.936], [5.433, 3.896, 0.567], [5.838, 10.022, 0.519], [3.07, 4.862, 7.939], [5.409, 5.958, 7.274], [6.243, 7.945, 9.776], [6.352, 7.297, 1.064], [7.727, 9.142, 2.204], [8.868, 8.182, 9.289], [9.778, 7.618, 3.156], [4.526, 1.442, 8.191], [5.144, 8.879, 2.752], [8.847, 2.736, 6.219], [3.695, 7.405, 8.826], [7.435, 5.335, 10.891], [1.537, 7.325, 0.274], [10.425, 9.494, 5.21], [7.531, 9.847, 5.205], [11.192, 5.165, 0.418], [3.271, 7.136, 3.582], [9.4, 3.548, 1.34], [11.002, 9.562, 9.871], [5.22, 3.58, 3.014], [6.142, 7.656, 5.307], [0.939, 6.591, 2.758], [7.821, 5.429, 2.221], [5.888, 11.123, 6.78], [2.638, 9.069, 1.949], [10.881, 2.735, 10.587], [0.35, 11.178, 0.8], [4.968, 5.44, 4.653], [3.436, 9.525, 4.525], [11.166, 11.018, 3.158], [1.898, 5.121, 10.181], [3.766, 3.093, 5.122], [3.377, 10.468, 7.065], [4.845, 10.343, 9.208], [3.532, 6.982, 6.238], [5.588, 1.097, 10.558], [2.127, 9.808, 10.769], [2.047, 4.49, 3.508], [8.474, 0.268, 7.048], [11.152, 6.872, 9.666], [7.046, 8.792, 7.514]], "Si": [[4.335, 3.997, 1.718], [0.787, 6.137, 10.765], [4.777, 7.334, 10.042], [4.645, 11.153, 7.8], [7.729, 2.657, 5.043], [2.929, 10.667, 5.517], [5.904, 10.793, 10.388], [5.068, 6.564, 5.769], [2.491, 4.001, 9.182], [1.888, 3.07, 2.696], [10.474, 8.234, 9.096], [10.866, 3.585, 0.671], [2.443, 5.94, 2.88], [10.317, 8.073, 5.974], [9.158, 8.428, 1.918], [7.645, 6.321, 0.874], [10.862, 6.509, 3.625], [7.381, 8.44, 5.978], [6.032, 4.595, 10.536], [8.92, 4.325, 2.682], [0.215, 2.027, 9.261], [3.824, 6.263, 7.69], [3.615, 8.665, 3.194], [7.41, 8.819, 9.074], [6.242, 8.853, 1.593], [4.95, 2.232, 9.541], [11.168, 10.858, 4.779], [9.615, 1.4, 6.755], [7.272, 11.237, 5.983], [0.724, 10.605, 10.599], [5.087, 3.848, 4.594], [2.568, 8.566, 0.402]]}}, "run_times": ["melt and quench on the learned potential PET-MAD-S 1.6, 6 runs (101 atoms): 6,610 to 9,599 s each on 4 vCPUs (AMD EPYC).", "r²SCAN+rVV10 relaxation in VASP, 6 runs (101 atoms): 222 to 418 s each on 16 vCPUs (AMD EPYC, Intel Xeon).", "r²SCAN response to a field in VASP, 4 runs (101 atoms): 760 to 2,223 s each on 16 vCPUs (AMD EPYC, Intel Xeon).", "r²SCAN response to a field in VASP (again, by damped steps, as the Born charges had missed their sum rule), 2 runs (101 atoms): 896 to 1,574 s each on 16 vCPUs (AMD EPYC, Intel Xeon).", "r²SCAN+rVV10 force constants in VASP, 4 runs (101 atoms): 462 to 653 s each on 16 vCPUs (Intel Xeon).", "r²SCAN+rVV10 elastic constants in VASP, 5 runs (101 atoms): 602 to 903 s each on 16 vCPUs (AMD EPYC, Intel Xeon).", "HSE06 levels in VASP, 4 runs (101 atoms): 121 to 210 s each on 16 vCPUs (AMD EPYC, Intel Xeon).", "r²SCAN optical spectrum in VASP, 4 runs (101 atoms): 443 to 631 s each on 16 vCPUs (AMD EPYC, Intel Xeon).", "r²SCAN+rVV10 elastic constants in VASP, with no result: 966 s on 16 vCPUs (AMD EPYC)."]}